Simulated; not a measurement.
{"material": "amorphous Ge₁₅As₁₁Se₅₅S₁₉", "nominal_atomic_percent": {"As": 11.0, "Ge": 15.0, "S": 19.0, "Se": 55.0}, "how_its_cells_were_made": "A learned potential (a NEP) cooled 6 melts of about 100 atoms (starting temperature 1200 K) at 0.7 K/ps, under 0.3 GPa, and another, PET-MAD, annealed them. VASP, in r²SCAN+rVV10 without spin, then relaxed each glass's atoms and volume at 0 K. The melts were cooled under a load, which was chosen to bring six trial glasses near their measured densities. So fast a quench leaves more disorder than a real glass has, and the composition may really crystallise or unmix.", "cell": "Number 6 of 6. One cell's values scatter about the glass's.", "atoms_in_the_cell": {"As": 12, "Ge": 15, "S": 19, "Se": 56}, "structure": {"method": "A learned potential's quench, last relaxed in r²SCAN+rVV10 by our DFT code.", "cubic_cell_side_angstrom": 14.372, "positions_angstrom": {"As": [[12.65, 0.5, 3.47], [1.89, 10.57, 12.53], [11.34, 13.9, 8.76], [13.28, 7.53, 2.65], [0.34, 1.01, 13.8], [13.13, 2.79, 6.37], [9.14, 0.07, 4.8], [6.12, 10.6, 8.29], [11.57, 2.77, 12.97], [13.97, 10.86, 4.38], [12.49, 9.52, 9.85], [8.12, 11.7, 0.31]], "Ge": [[5.22, 9.54, 4.72], [4.24, 12.66, 6.04], [5.66, 4.7, 2.36], [2.55, 6.86, 12.08], [4.07, 5.51, 9.37], [4.84, 11.52, 14.12], [8.45, 1.1, 10.47], [9.98, 7.23, 8.78], [5.3, 4.47, 5.89], [10.12, 6.12, 13.98], [2.18, 0.96, 6.81], [8.49, 11.58, 3.82], [9.39, 4.61, 11.07], [5.21, 2.16, 8.88], [8.54, 5.13, 4.23]], "S": [[4.05, 13.47, 0.62], [2.03, 5.6, 10.33], [12.09, 7.06, 13.4], [3.87, 0.37, 13.39], [6.29, 10.68, 1.22], [2.71, 12.19, 7.62], [7.36, 13.5, 3.69], [7.62, 3.7, 2.83], [4.75, 7.29, 12.04], [8.29, 2.84, 11.88], [3.36, 9.86, 14.15], [8.66, 6.3, 12.28], [12.76, 2.85, 8.58], [12.34, 10.39, 7.78], [10.37, 12.65, 10.38], [6.28, 12.4, 6.94], [8.96, 9.01, 9.75], [11.6, 4.35, 11.36], [3.04, 10.35, 10.59]], "Se": [[5.45, 3.87, 0.15], [0.03, 9.8, 8.43], [4.03, 12.3, 10.67], [9.59, 13.99, 11.92], [9.81, 11.13, 1.92], [0.72, 3.15, 2.35], [0.84, 8.76, 1.81], [11.92, 9.02, 0.01], [5.39, 3.9, 10.45], [0.26, 10.98, 2.07], [10.06, 12.29, 5.46], [14.13, 12.67, 10.8], [6.42, 2.61, 6.88], [6.25, 0.35, 9.99], [12.49, 0.51, 5.93], [9.99, 3.93, 5.64], [13.19, 0.93, 9.68], [4.04, 3.93, 3.91], [10.0, 6.71, 3.16], [1.98, 14.15, 12.33], [10.78, 10.4, 12.84], [4.77, 9.05, 7.0], [3.46, 5.34, 7.1], [8.49, 9.92, 13.09], [5.64, 7.08, 2.01], [0.3, 7.59, 6.07], [2.93, 1.49, 9.0], [0.32, 6.18, 4.17], [8.88, 5.12, 8.85], [10.47, 3.93, 0.43], [1.1, 2.81, 5.85], [2.24, 6.01, 14.28], [12.21, 7.13, 9.51], [5.17, 7.55, 9.89], [12.31, 9.18, 4.08], [0.78, 8.48, 12.2], [9.65, 1.22, 8.44], [11.38, 5.86, 5.92], [0.92, 13.3, 6.91], [8.51, 10.19, 7.93], [10.35, 0.65, 2.78], [6.89, 6.2, 5.6], [12.68, 14.09, 13.96], [3.99, 7.92, 3.42], [9.95, 7.66, 6.45], [4.08, 11.49, 4.01], [8.83, 7.29, 1.21], [3.12, 3.84, 14.29], [1.42, 1.1, 1.66], [5.92, 11.79, 12.03], [12.78, 2.78, 2.82], [13.99, 3.21, 13.26], [3.9, 0.48, 5.25], [13.52, 12.15, 12.96], [7.55, 9.44, 4.3], [1.42, 9.5, 5.33]]}}, "density": {"method": "The volume that VASP's r²SCAN+rVV10 gave after the learned potential's quench.", "known_error": "It was about 4% under the measured density in 32 chalcogenide glasses and films.", "g_per_cm3": 3.93}, "thermal_conductivity": {"method": "Calculated by the harmonic theory of Allen and Feldman, in r²SCAN+rVV10 without spin, by our plane-wave PAW DFT code. That relaxed the cell's atoms again at its volume, to 0.003 eV/Å, and found its force constants by perturbation theory, at 300 eV and Γ. They were interpolated to 4×4×4 wavevectors, with the long-ranged forces of the Born charges. A mode's diffusivity sums its couplings to the others by the heat flux, and we gave that sum's delta function a Gaussian's standard deviation of 0.42 meV, which is four spacings of the lower half of the modes. The modes have Bose–Einstein statistics, and the structure is frozen at every temperature. Anharmonicity, the long free paths of sound waves, any electrons' heat and a film's interfaces are left out.", "known_error": "It usually reads low, and it failed its check on changes. For about 35 chalcogenide glasses and films at room temperature, it gave a median of about 0.75 of the measured value, and 0.6 to 1.15 for eight in ten. Most bulk selenides read about 0.7, as did Ge₂Sb₂Te₅, the best-measured film, while one laboratory's films and two Te-rich glasses mostly read high. It followed the changes among bulk Ge–Ga–Se glasses, but among like tellurides it did worse than assuming none. Other temperatures are unchecked, and many such glasses soften or crystallise below 600 K.", "at_300_k_w_per_m_k": 0.132, "along_x_y_and_z_at_300_k_w_per_m_k": [0.122, 0.126, 0.148], "by_temperature_w_per_m_k": {"100 K": 0.119, "150 K": 0.126, "200 K": 0.129, "250 K": 0.131, "300 K": 0.132, "400 K": 0.133, "500 K": 0.133, "600 K": 0.134}}, "dielectric_response": {"method": "Perturbation theory in r²SCAN+rVV10 by our DFT code, on one shifted k-point, with the ions' part from the harmonic modes at Γ. One soft mode can dominate that part in a cell.", "known_error": "These weren't checked against measurements, and defect levels in a quenched cell's gap can inflate them. In 99 chalcogenide cells the electronic constant was a median 6% above that of a method in VASP, and the static one 9%.", "electronic_dielectric_constant": 6.58, "static_dielectric_constant": 8.97, "mean_born_charges_e": {"As": 1.65, "Ge": 2.53, "S": -1.11, "Se": -0.65}}, "run_times": ["r²SCAN+rVV10 relaxation, perturbation theory with a field and Allen–Feldman sums in our DFT code (102 atoms): 1,089 s on 16 vCPUs (AMD EPYC)."]}